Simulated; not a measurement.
{"material": "amorphous SiO₂/largely crystalline HfO₂ with an oxide layer of 75% Lu and 25% Sn", "family": "dipole layers between amorphous silica and largely crystalline hafnia", "design": {"dopant": "Sn", "codopant": "Lu", "share": 75}, "added_cations_1e14_per_cm2": {"Lu": 5.44, "Sn": 1.81}, "method": "Learned potentials made this structure. NEP89 quenched the two films, and PET-MAD relaxed them, and then, with every mass set to 25 u, melted the middle of the stack at 5000 K, held it at 3200 K for 4.5 ps, cooled it to 1400 K in 9 ps and then to 100 K, and relaxed it. r²SCAN at 500 eV (PAW, Γ point, dipole correction) then relaxed it for up to 12 steps, towards 0.12 eV/Å. Atoms tagged 0 stayed where the potentials put them, and those tagged 2 moved as one body. The undoped stacks' and crystalline oxides' values were calculated beforehand in the DFT code, with the same PAW files. A threshold shift is the vacuum step of a blank, which is the same stack with a layer of HfO₂, less this stack's.", "check_against_measurements": "This method missed its check: for six elements, differences between mean shifts were 0.32 V off, where 0.25 was allowed and predicting no change gives 0.44. That supports a large change's direction, and not its size. The other quantities are unchecked. No measured shift was compared for Lu. No measured shift was compared for Sn.", "limits": "There is no silicon channel, gate metal or fixed charge, and the layer was put at the interface by hand. The potentials have no explicit long-range electrostatics. PET-MAD's energies favour large dipoles more than r²SCAN's do, so it probably exaggerates differences between layers. The slab's free faces can set its gap. The melt's height is fixed by an assumed volume for each oxide, which the added thickness mostly repeats.", "note": "This is one small glass. Its step scatters from glass to glass by 0.6 to 1.2 V, depending on the layer, so only the mean of many is a prediction. A state's shares are as the DFT code divides it among the atoms, and another division would give other shares.", "zero_of_the_shifts": "The blank only adds HfO₂ to HfO₂, which should shift nothing, yet its vacuum step lies 0.26 ± 0.05 V from that of the stack with no layer, for an unknown cause. So the zero of these shifts is unsure by about that much, and those from the blank were mostly more negative than the measured ones.", "threshold_shift_of_all_cells_V": {"mean": -0.332, "standard_error": 0.072, "cells": 120, "mean_from_the_stack_with_no_layer": -0.061}, "r2SCAN": {"vacuum_step_hafnia_less_silica_eV": -2.396, "slab_gap_eV": 3.789, "highest_filled_state_shares": {"O": 0.86, "Si": 0.01, "Hf": 0.01, "Lu": 0.11, "Sn": 0.01}, "lowest_empty_state_shares": {"O": 0.39, "Si": 0.0, "Hf": 0.6, "Lu": 0.0, "Sn": 0.0}, "threshold_shift_V": 0.751, "largest_force_left_eV_per_angstrom": 1.129, "dopants": {"Lu": {"effective_coordination_number": 5.23, "oxygen_bond_angstrom": 2.196, "share_of_its_oxygens_on_Si": 0.39, "share_of_its_oxygens_on_Hf": 0.68}, "Sn": {"effective_coordination_number": 4.42, "oxygen_bond_angstrom": 1.995, "share_of_its_oxygens_on_Si": 0.67, "share_of_its_oxygens_on_Hf": 0.22}}, "Si_O_Si_bridges": 39, "oxygens_on_one_Si": 17, "O_O_bonds": 0}, "structure_from_the_learned_potentials": {"cell_angstrom": [10.5, 10.5, 29.0], "elements": "O O O O O O Si Si Si O O O Si O Si Si Si Si O O O O O Si O O O Si O O Si O O O Si O O O Si O O Si O O O O O Si Si O Si O O O O O Si O O Si O Si O Si Si Si O O Si O O O O Hf Hf O Hf Hf O O Hf O O O Hf O O O O O O O Hf O Hf O O O O O Hf Hf O O O Hf Hf Hf O Hf O Hf O O O Hf O Hf O O O O O Hf O O O O O Hf O O Hf O Hf O O O Hf O O Hf Hf O Lu O O Sn Lu O O Lu O Lu O O O O O O O Sn Lu Lu O", "tags": "110011000000110100011000011101011011011011000001000010111000010101010111122221121222212121222121212221222112111121121212212111122212111111112212111111111111111111111", "positions_angstrom": [[7.637, 3.912, 13.155], [2.774, 6.405, 11.927], [2.245, 6.961, 5.941], [9.739, 0.756, 5.154], [10.258, 8.217, 11.801], [6.651, 0.386, 15.903], [4.377, 3.445, 6.722], [8.325, 4.834, 6.503], [2.793, 5.748, 6.87], [3.972, 4.904, 6.09], [1.731, 2.239, 8.793], [9.006, 8.667, 5.482], [5.471, 0.742, 14.716], [9.008, 9.65, 16.15], [6.05, 4.673, 8.731], [7.414, 9.472, 16.224], [5.438, 9.182, 6.559], [8.047, 7.608, 6.279], [8.058, 1.578, 6.925], [1.935, 1.995, 11.447], [4.093, 7.975, 10.32], [2.16, 9.079, 7.692], [0.265, 2.458, 6.731], [9.608, 6.411, 8.514], [4.755, 3.789, 8.283], [8.178, 10.012, 12.678], [6.402, 5.675, 14.842], [0.645, 9.485, 11.347], [3.973, 8.956, 5.884], [9.918, 2.909, 11.47], [6.451, 1.424, 6.803], [0.608, 2.283, 13.799], [6.674, 3.526, 9.795], [10.213, 9.863, 7.362], [0.473, 1.938, 12.208], [0.194, 0.33, 12.076], [1.187, 9.284, 5.284], [5.722, 6.237, 9.118], [6.749, 10.36, 11.982], [9.506, 5.06, 7.616], [9.188, 6.002, 10.01], [5.927, 6.943, 15.74], [5.422, 9.258, 8.202], [1.712, 4.614, 7.341], [3.032, 2.526, 6.609], [6.487, 8.022, 6.152], [5.645, 2.652, 6.091], [4.615, 7.462, 8.895], [9.346, 2.083, 6.065], [3.34, 6.514, 8.182], [2.411, 8.58, 6.156], [6.914, 4.845, 7.35], [8.924, 3.985, 15.886], [8.411, 7.38, 7.888], [0.523, 9.638, 9.739], [0.124, 4.032, 18.134], [2.66, 2.597, 10.16], [0.404, 7.352, 8.285], [8.251, 6.157, 5.566], [1.647, 2.975, 7.364], [6.047, 0.08, 5.999], [3.324, 7.968, 11.761], [5.942, 1.275, 8.336], [3.561, 4.934, 11.72], [10.173, 9.781, 5.741], [5.794, 1.967, 9.795], [8.738, 3.546, 5.581], [4.21, 2.021, 10.158], [0.667, 8.96, 8.306], [4.332, 7.151, 15.594], [6.612, 8.935, 11.121], [6.588, 1.147, 10.949], [1.804, 6.594, 19.925], [1.97, 4.327, 22.313], [8.968, 4.321, 22.319], [0.219, 0.186, 22.022], [0.224, 6.91, 23.414], [2.078, 10.165, 18.237], [3.787, 9.048, 18.25], [7.222, 5.436, 22.034], [9.549, 0.406, 17.843], [7.222, 0.187, 22.028], [5.473, 5.767, 23.846], [0.203, 2.907, 21.83], [3.72, 1.658, 23.414], [0.5, 6.648, 17.768], [1.969, 0.518, 23.831], [6.721, 8.325, 15.343], [5.467, 2.955, 23.799], [1.616, 7.598, 14.638], [1.979, 8.21, 23.778], [3.738, 8.16, 21.826], [0.215, 1.659, 23.413], [8.976, 4.045, 20.267], [3.729, 6.913, 23.414], [10.475, 4.889, 13.964], [8.974, 8.208, 23.791], [4.258, 10.389, 15.397], [1.975, 5.771, 23.837], [1.962, 2.957, 23.78], [5.474, 9.572, 22.31], [0.109, 7.788, 19.659], [8.97, 0.512, 23.839], [3.723, 0.187, 22.02], [5.479, 8.209, 23.789], [7.246, 3.014, 19.717], [1.931, 5.162, 18.166], [5.473, 4.322, 22.322], [5.301, 2.308, 14.685], [3.872, 2.736, 19.667], [1.963, 3.744, 20.002], [7.25, 8.196, 19.714], [5.465, 0.512, 23.837], [0.675, 1.048, 19.027], [1.963, 9.19, 20.094], [7.218, 1.659, 23.421], [5.71, 1.735, 19.441], [8.97, 9.572, 22.312], [5.748, 0.169, 13.223], [8.977, 5.765, 23.843], [3.728, 2.908, 21.833], [1.716, 4.546, 16.106], [3.726, 5.434, 22.029], [0.21, 3.213, 15.498], [8.781, 6.866, 19.306], [5.548, 6.867, 19.853], [5.422, 4.141, 20.225], [8.961, 2.956, 23.797], [7.216, 2.905, 21.836], [1.972, 9.576, 22.306], [8.942, 9.281, 20.2], [0.22, 5.433, 22.028], [3.58, 7.729, 19.742], [0.145, 9.179, 18.15], [0.054, 2.839, 19.705], [7.1, 4.291, 18.222], [8.678, 1.755, 19.048], [7.177, 9.376, 17.888], [5.351, 5.389, 18.493], [3.377, 1.162, 18.528], [0.218, 8.158, 21.828], [7.226, 6.912, 23.421], [8.548, 5.341, 14.344], [7.228, 8.157, 21.831], [0.14, 8.092, 16.146], [4.095, 8.341, 13.121], [2.806, 4.203, 10.467], [3.261, 8.73, 14.944], [8.932, 5.42, 17.601], [3.836, 3.968, 18.138], [5.613, 9.453, 20.157], [1.898, 5.577, 14.176], [6.392, 6.633, 17.27], [8.477, 4.35, 11.247], [2.165, 9.074, 11.669], [1.923, 9.491, 16.342], [3.314, 4.312, 13.226], [5.155, 4.912, 11.644], [10.384, 1.532, 16.557], [9.018, 6.689, 15.831], [3.583, 6.404, 18.179], [8.317, 8.153, 11.86], [5.578, 4.071, 13.626], [5.297, 0.03, 18.296], [8.222, 6.359, 12.577]]}, "structure_after_r2SCAN": {"cell_angstrom": [10.5, 10.5, 29.0], "elements": "O O O O O O Si Si Si O O O Si O Si Si Si Si O O O O O Si O O O Si O O Si O O O Si O O O Si O O Si O O O O O Si Si O Si O O O O O Si O O Si O Si O Si Si Si O O Si O O O O Hf Hf O Hf Hf O O Hf O O O Hf O O O O O O O Hf O Hf O O O O O Hf Hf O O O Hf Hf Hf O Hf O Hf O O O Hf O Hf O O O O O Hf O O O O O Hf O O Hf O Hf O O O Hf O O Hf Hf O Lu O O Sn Lu O O Lu O Lu O O O O O O O Sn Lu Lu O", "tags": "110011000000110100011000011101011011011011000001000010111000010101010111122221121222212121222121212221222112111121121212212111122212111111112212111111111111111111111", "positions_angstrom": [[7.331, 3.784, 12.845], [2.522, 6.388, 11.59], [2.245, 6.961, 5.941], [9.739, 0.756, 5.154], [10.01, 8.189, 11.778], [6.584, 0.476, 15.096], [4.377, 3.445, 6.722], [8.325, 4.834, 6.503], [2.793, 5.748, 6.87], [3.972, 4.904, 6.09], [1.731, 2.239, 8.793], [9.006, 8.667, 5.482], [5.159, 0.717, 14.269], [8.797, 9.65, 15.628], [6.05, 4.673, 8.731], [7.216, 9.555, 15.508], [5.438, 9.182, 6.559], [8.047, 7.608, 6.279], [8.058, 1.578, 6.925], [1.979, 1.751, 11.39], [3.981, 8.053, 10.211], [2.16, 9.079, 7.692], [0.265, 2.458, 6.731], [9.608, 6.411, 8.514], [4.755, 3.789, 8.283], [7.822, 9.87, 12.757], [6.087, 5.525, 14.754], [0.469, 9.414, 11.34], [3.973, 8.956, 5.884], [10.005, 2.743, 11.142], [6.451, 1.424, 6.803], [0.519, 2.316, 13.586], [6.706, 3.545, 9.763], [10.213, 9.863, 7.362], [0.456, 1.826, 12.026], [-0.01, 0.25, 12.074], [1.187, 9.284, 5.284], [5.727, 6.266, 9.071], [6.564, 10.335, 11.778], [9.506, 5.06, 7.616], [9.196, 6.038, 10.012], [5.808, 6.985, 15.387], [5.422, 9.258, 8.202], [1.712, 4.614, 7.341], [3.032, 2.526, 6.609], [6.487, 8.022, 6.152], [5.645, 2.652, 6.091], [4.629, 7.492, 8.85], [9.346, 2.083, 6.065], [3.34, 6.514, 8.182], [2.411, 8.58, 6.156], [6.914, 4.845, 7.35], [8.778, 3.776, 15.435], [8.411, 7.38, 7.888], [0.463, 9.603, 9.746], [-0.161, 3.82, 17.509], [2.653, 2.509, 10.136], [0.404, 7.352, 8.285], [8.251, 6.157, 5.566], [1.647, 2.975, 7.364], [6.047, 0.08, 5.999], [3.16, 7.918, 11.595], [5.942, 1.275, 8.336], [3.354, 4.95, 11.442], [10.173, 9.781, 5.741], [5.823, 2.029, 9.758], [8.738, 3.546, 5.581], [4.253, 2.082, 10.193], [0.667, 8.96, 8.306], [4.242, 7.262, 15.436], [6.55, 9.022, 10.777], [6.657, 1.211, 10.876], [1.522, 6.448, 19.404], [1.557, 4.204, 21.626], [8.554, 4.198, 21.632], [-0.195, 0.063, 21.335], [-0.19, 6.788, 22.728], [1.511, 10.252, 17.534], [3.212, 9.034, 17.582], [6.808, 5.313, 21.348], [9.005, 0.007, 17.597], [6.808, 0.064, 21.341], [5.059, 5.644, 23.159], [-0.211, 2.784, 21.144], [3.306, 1.535, 22.727], [0.181, 6.475, 17.26], [1.555, 0.395, 23.144], [6.608, 8.271, 14.763], [5.054, 2.832, 23.112], [1.513, 7.267, 14.415], [1.565, 8.088, 23.091], [3.324, 8.037, 21.139], [-0.199, 1.536, 22.726], [8.585, 3.933, 19.56], [3.315, 6.79, 22.727], [9.903, 5.01, 12.947], [8.56, 8.085, 23.104], [4.234, 10.216, 15.196], [1.561, 5.648, 23.15], [1.548, 2.834, 23.094], [5.06, 9.449, 21.623], [-0.099, 7.6, 19.056], [8.556, 0.39, 23.152], [3.309, 0.064, 21.333], [5.065, 8.086, 23.102], [6.824, 2.929, 19.013], [1.62, 5.018, 17.562], [5.06, 4.199, 21.635], [4.797, 2.255, 14.325], [3.482, 2.672, 18.992], [1.602, 3.627, 19.346], [6.788, 8.018, 18.945], [5.051, 0.389, 23.15], [0.174, 0.725, 18.876], [1.54, 9.066, 19.438], [6.804, 1.536, 22.734], [5.288, 1.651, 18.72], [8.556, 9.449, 21.625], [5.278, 0.113, 12.765], [8.563, 5.642, 23.156], [3.314, 2.785, 21.146], [1.328, 4.439, 15.558], [3.312, 5.312, 21.342], [0.0, 2.829, 15.428], [8.466, 6.814, 18.832], [5.13, 6.738, 19.269], [5.029, 4.077, 19.535], [8.547, 2.833, 23.11], [6.802, 2.782, 21.149], [1.558, 9.454, 21.619], [8.472, 9.362, 19.38], [-0.194, 5.31, 21.342], [3.183, 7.697, 19.062], [-0.176, 8.963, 17.531], [-0.346, 2.603, 19.048], [6.708, 4.24, 17.54], [8.26, 1.727, 18.262], [6.882, 9.527, 17.212], [4.987, 5.345, 17.829], [2.88, 1.155, 17.892], [-0.196, 8.035, 21.142], [6.812, 6.79, 22.734], [8.23, 5.198, 13.994], [6.814, 8.034, 21.144], [-0.143, 7.983, 15.571], [4.004, 8.141, 12.946], [2.566, 4.126, 10.3], [3.057, 8.601, 14.648], [8.654, 5.261, 17.201], [3.507, 3.896, 17.452], [5.192, 9.318, 19.41], [1.374, 5.359, 13.558], [6.289, 6.843, 16.979], [8.693, 4.3, 11.191], [1.977, 9.007, 11.742], [1.552, 9.541, 15.613], [3.078, 4.287, 12.914], [4.932, 4.938, 11.374], [10.617, 1.123, 16.474], [8.737, 6.559, 15.455], [3.207, 6.321, 17.571], [8.06, 8.102, 11.735], [5.302, 4.033, 13.303], [4.817, -0.065, 17.555], [7.592, 6.37, 12.409]]}, "run_times": ["melt and quench of 2 cells with the learned potential PET-MAD, 64 runs (165 atoms): 3,863 to 7,156 s each on 4 vCPUs (AMD EPYC).", "r²SCAN relaxation, 128 runs (165 atoms): 141 to 1,082 s each on 16 vCPUs (AMD EPYC, Intel Xeon).", "HSE06 single point, 4 runs (165 atoms): 471 to 678 s each on 16 vCPUs (AMD EPYC)."]}